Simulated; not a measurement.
{"formula": "NaIn2NpBr6", "space_group": "R3", "property": "electric field gradients and quadrupole couplings", "method": {"name": "r²SCAN+U (U = 1 eV on Np)", "program": "dft", "known_error": "In our tests on 74 crystals, none a known magnet or with a U, 83 quadrupole couplings lay typically 10% from the measured ones, but small ones can be far off, and in four salts with nearly degenerate d orbitals Fe's Mössbauer splittings were mostly 1.6 to 3 times too large."}, "notes": ["The gradients are for atoms at rest. Vzz is the tensor's principal value of largest size. A coupling is the size of eQVzz/h, for the isotope's tabulated quadrupole moment Q (Stone, IAEA, INDC(NDS)-0833, 2021). A site's number counts its element's sites in the structure's order.", "Spin–orbit coupling is left out, which can move the gradients at and beside In and Np. In our tests it moved some heavy elements' by next to nothing, and Bi's in Bi₂Se₃ by over half.", "The gradients are those of the magnetic state, whose order, uneven filling of the orbitals or slight distortion can give a site a gradient or an asymmetry that the structure's symmetry forbids. Where it makes a site's atoms differ, the largest is given. An NQR line leaves out the hyperfine field of that order, which would split it.", "The remaining notes are on the crystal's structure and ground state.", "The ground state's moments on neptunium are the spins alone, without the orbital moments that spin–orbit coupling brings. The real moments on neptunium, and their order, may be quite different, or they may vanish.", "r²SCAN+U can choose the wrong magnetic order, or give one to a crystal that really has none."], "caution": "Some of these results are doubtful; see the notes after them.", "structure": {"cell": {"a": 7.971, "c": 19.827}, "sites": [["Na", "3a", 0, 0, 0], ["In", "3a", 0, 0, 0.2131], ["In", "3a", 0, 0, 0.717], ["Np", "3a", 0, 0, 0.5046], ["Br", "9b", 0.009, 0.5895, 0.7617], ["Br", "9b", 0.026, 0.4163, 0.265]], "relaxed_in": "r²SCAN+U (U = 1 eV on Np)", "starting_structure": "a calculated one from the Alexandria database"}, "values": {"sites": {"Na": {"Vzz_1e21_V_per_m2": 0.168, "asymmetry": 0.0, "isotope": "23Na", "quadrupole_coupling_size_MHz": 0.422, "highest_NQR_line_MHz": 0.211}, "In1": {"Vzz_1e21_V_per_m2": -0.038, "asymmetry": 0.0, "isotope": "115In", "quadrupole_coupling_size_MHz": 0.717, "highest_NQR_line_MHz": 0.12}, "In2": {"Vzz_1e21_V_per_m2": -1.18, "asymmetry": 0.0, "isotope": "115In", "quadrupole_coupling_size_MHz": 22.0, "highest_NQR_line_MHz": 3.67}, "Np": {"Vzz_1e21_V_per_m2": null}, "Br1": {"Vzz_1e21_V_per_m2": -5.68, "asymmetry": 0.88, "Vzz_axis": "at 89° to its shortest bond (to Np)", "isotope": "79Br", "quadrupole_coupling_size_MHz": 42.4, "highest_NQR_line_MHz": 23.8}, "Br2": {"Vzz_1e21_V_per_m2": -6.18, "asymmetry": 0.79, "Vzz_axis": "at 68° to its shortest bond (to Na)", "isotope": "79Br", "quadrupole_coupling_size_MHz": 46.2, "highest_NQR_line_MHz": 25.4}}}, "ground_state": {"method": "r²SCAN+U", "program": "dft", "energy_above_hull_meV_per_atom": 37, "magnetic_order": "ferromagnetic", "kind_of_order_is_decided_in_this_method": false}, "notes_on_the_results": {"notes": ["In 10²¹ V/m², Vzz comes out as −2.98 (asymmetry 0.00) at Np. That isn't given as a value, since the f shell may be partly filled, and this calculation can't be relied on for which of its orbitals are filled.", "By Löwdin's projections, Br1's p orbital along the axis of Vzz holds 1.85 electrons, and the two across it 1.79 each on average; Br2's p orbital along the axis of Vzz holds 1.86 electrons, and the two across it 1.79 each on average. These counts move charge from anions to cations, so they compare only between sites with like neighbours, and to about 0.03 electron. In our tests an imbalance of under 0.2 electron followed the gradient poorly.", "Where the asymmetry is near 1, Vzz's sign and axis say little.", "The remaining notes are on the crystal's structure and ground state.", "The magnetic order is undecided, since the lowest states are too close to rank with confidence. The spins lie 8.0 Å or more apart and hardly couple, so they would be paramagnetic at all but the lowest temperatures.", "The electrons with a U may settle in several states, and this is the lowest that a search found in this cell."]}, "run_times": {"this_property": ["r²SCAN+U single point with electric field gradients (10 atoms, 128 k-points, spin-polarised): 36 s on 16 vCPUs (Intel Xeon).", "r²SCAN+U single point (10 atoms, 128 k-points, spin-polarised): 45 s on 16 vCPUs (Intel Xeon).", "Together these used 22 vCPU-minutes."]}}